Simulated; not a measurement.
{"formula": "BeO", "space_group": "P6_3mc", "property": "a dopant's or impurity's charge states, levels and formation energy", "of": {"defect": "In on Be's site"}, "series": ["Guests on Be's site in BeO (P6_3mc)", "In on Be's site in different crystals"], "results": {"r²SCAN": {"method": {"name": "r²SCAN supercell at one k-point, searched from several starting structures in PBEsol, corrected for its size, and set against HSE06's band edges, with the energies of the states that are stable or nearly so from a larger supercell of 224 atoms", "program": "VASP 6.6.1 for the supercells and the alignment of the band edges, and our DFT code for the host's permittivities, gap in HSE06 and competing phases, with our own scripts for the search, the relaxations and the size correction", "known_error": "As it's run here, 16 levels of single donors were 0.12 eV from measured ones on average, or 39% of their mean depth. It gave no value for 4 more, which may be the harder ones. The tests of the method as it's run here weren't blind: the calculation, and our rules for which values count, were refined after results on those cases had been seen, though nothing was fitted to them. With earlier builds and no larger supercell, a blind test missed our pass mark on 20 donors, whose depths were 0.15 eV from measured ones on average (75% of the mean depth). Formation energies were checked only for 8 interstitial 3d metals in Si, and were 0.43 eV (16%) from measured ones on average, and mostly too low.", "formation_energies": "They are VASP's, all lowered by 0.15 eV, which is our DFT code's difference from it on single points at a charge of +1, each with its own elements. That is because VASP's PAW files here are lighter."}, "values": {"host_band_gap_in_HSE06_eV": 9.56, "stable_charges": [1, 0, -1, -3], "further_charges_may_be_stable": true, "transition_levels": [{"charges": "+1/0", "above_valence_band_eV": 6.45, "below_conduction_band_eV": 3.11}, {"charges": "0/-1", "above_valence_band_eV": 6.8, "below_conduction_band_eV": 2.77}, {"charges": "-1/-3", "above_valence_band_eV": 9.14, "below_conduction_band_eV": 0.42}], "formation_energy_with_fermi_level_at_valence_band_top_eV": {"+1": -0.46, "0": 5.99, "-1": 12.79, "-2": 22.01, "-3": 31.07, "-4": 41.26}, "formation_energy_with_fermi_level_in_mid_gap_eV": 4.32, "growth_for_these_energies": {"favours_the_defect": "most", "chemical_potentials_from_elements_at_0_K_eV": {"In": -0.02, "Be": -2.88}, "in_equilibrium_with": ["solid InO from Alexandria"]}, "unpaired_electrons": {"+1": 0, "0": 1, "-1": 0, "-3": 0}, "capture_of_a_carrier": {"charge_before": 0, "captures": "hole", "zero_phonon_line_eV": 6.45, "relaxation_energy_eV": 1.27, "mean_phonon_energy_meV": 98, "huang_rhys_factor": 13.0, "classical_barrier_to_nonradiative_capture_eV": 5.28, "emission_peak_if_radiative_eV": 5.18, "emission_width_at_300_K_eV": 0.85}}, "bader_charges": {"method": "Bader's partition of r²SCAN's density in our DFT code, on VASP's structures and spins, in units of e. They are usually much smaller than formal charges.", "by_the_cell's_charge": {"+1": {"guest": 1.9, "atom_that_it_replaces": 1.76, "nearest_neighbours": [{"element": "O", "count": 4, "mean_charge": -1.59, "in_the_perfect_crystal": -1.76}]}, "0": {"guest": 1.37, "atom_that_it_replaces": 1.76, "nearest_neighbours": [{"element": "O", "count": 4, "mean_charge": -1.65, "in_the_perfect_crystal": -1.76}]}, "−1": {"guest": 0.8, "atom_that_it_replaces": 1.76, "nearest_neighbours": [{"element": "O", "count": 4, "mean_charge": -1.71, "in_the_perfect_crystal": -1.76}]}, "−3": {"guest": -0.53, "atom_that_it_replaces": 1.76, "nearest_neighbours": [{"element": "Be", "count": 5, "mean_charge": 1.73, "in_the_perfect_crystal": 1.76}, {"element": "O", "count": 4, "mean_charge": -1.74, "in_the_perfect_crystal": -1.76}]}}}, "second_code": {"method": "Our DFT code repeated the stable states in r²SCAN as single points on VASP's structures and spins, with its own PAW files and its own energies of the elements. It then searched each for a lower electronic state, with the spin free and the atoms held. The structures, the band edges, any change in a larger supercell and any hydrogen-like estimate are taken from the first calculation, so those aren't checked.", "levels_above_valence_band": {"(+1/0)": {"VASP_eV": 6.45, "dft_eV": 6.45, "difference_as_percent_of_the_gap": 0.0}, "(0/−1)": {"VASP_eV": 6.8, "dft_eV": 6.81, "difference_as_percent_of_the_gap": 0.1}, "(−1/−3)": {"VASP_eV": 9.14, "dft_eV": 9.12, "difference_as_percent_of_the_gap": -0.2}}, "formation_energy_from_the_elements_in_mid_gap": {"VASP_eV": 7.33, "dft_eV": 7.18, "difference_as_percent": -2.1}, "search_by_charge": {"+1": "It found no state more than 0.05 eV lower.", "0": "It found no state more than 0.05 eV lower.", "−1": "It found no state more than 0.05 eV lower.", "−3": "It found no state more than 0.05 eV lower."}}, "g0w0": {"method": "Our DFT code ran G₀W₀ from r²SCAN, without spin–orbit coupling, on the host's own cell, with a k-mesh of 5×5×3, and on the defect's closed shells, with the supercell's 104 sites and one k-point. A closed shell's quasiparticle gives the level with the atoms held, and our own code corrects that for the cell's size, taking its charge as a point. VASP's energy of the relaxation that follows is added where an electron leaves, and subtracted where one arrives. A level that takes several electrons at once is the mean of its steps. These levels weren't converged in the cell's size or checked against measurements, and a d or f level can depend strongly on the functional from which G₀W₀ starts.", "host's_gap_eV": 11.27, "levels": {"(+1/0)": {"r²SCAN's_level_as_percent_of_HSE06's_gap": 67, "G₀W₀'s_level_above_its_valence_band_eV": 7.28, "as_percent_of_its_gap": 65, "steps": [{"from_charge": 1, "to_charge": 0, "G₀W₀'s_level_with_the_atoms_held_eV": 8.51, "r²SCAN's_relaxation_energy_eV": 1.19, "change_in_a_larger_supercell_eV": -0.04}]}, "(0/−1)": {"r²SCAN's_level_as_percent_of_HSE06's_gap": 71, "G₀W₀'s_level_above_its_valence_band_eV": 7.53, "as_percent_of_its_gap": 67, "steps": [{"from_charge": -1, "to_charge": 0, "G₀W₀'s_level_with_the_atoms_held_eV": 6.19, "r²SCAN's_relaxation_energy_eV": 1.42, "change_in_a_larger_supercell_eV": -0.07}]}, "(−1/−3)": {"r²SCAN's_level_as_percent_of_HSE06's_gap": 96, "G₀W₀'s_level_above_its_valence_band_eV": 9.98, "as_percent_of_its_gap": 89, "steps": [{"from_charge": -1, "to_charge": -2, "G₀W₀'s_level_with_the_atoms_held_eV": 11.59, "r²SCAN's_relaxation_energy_eV": 1.31, "change_in_a_larger_supercell_eV": -0.13}, {"from_charge": -3, "to_charge": -2, "G₀W₀'s_level_with_the_atoms_held_eV": 8.54, "r²SCAN's_relaxation_energy_eV": 1.6, "change_in_a_larger_supercell_eV": -0.33}]}}}}, "HSE06": {"method": {"name": "HSE06 supercell at one k-point, with the atoms relaxed from where r²SCAN left them after a search in PBEsol, and corrected for its size, with r²SCAN's changes of energy in a larger supercell of 224 atoms", "program": "Our DFT code, after the semilocal runs in VASP 6.6.1, with our own scripts for the search, the relaxations and the size correction", "known_error": "As it's run here, 19 levels of single donors were 0.10 eV from measured ones on average, or 32% of their mean depth. It gave no value for 1 more, which may be the harder ones. The tests of the method as it's run here weren't blind: the calculation, and our rules for which values count, were refined after results on those cases had been seen, though nothing was fitted to them. With an earlier build of VASP, no larger supercell and the atoms held, a blind test missed our pass mark on 20 donors, whose depths were 0.13 eV from measured ones on average (59% of the mean depth)."}, "values": {"host_band_gap_eV": 9.56, "stable_charges": [1, 0, -1, -3], "transition_levels": [{"charges": "+1/0", "above_valence_band_eV": 6.38, "below_conduction_band_eV": 3.19}, {"charges": "0/-1", "above_valence_band_eV": 6.66, "below_conduction_band_eV": 2.9}, {"charges": "-1/-3", "above_valence_band_eV": 8.96, "below_conduction_band_eV": 0.61}], "capture_of_a_carrier": {"charge_before": 0, "captures": "hole", "zero_phonon_line_eV": 6.38, "relaxation_energy_eV": 1.24, "mean_phonon_energy_meV": 100, "huang_rhys_factor": 12.4, "classical_barrier_to_nonradiative_capture_eV": 5.33, "emission_peak_if_radiative_eV": 5.14, "emission_width_at_300_K_eV": 0.85}}}, "DD-RSH-CAM": {"method": {"name": "DD-RSH-CAM supercell at one k-point, with the atoms relaxed from where r²SCAN left them after a search in PBEsol, and corrected for its size, with r²SCAN's changes of energy in a larger supercell of 224 atoms", "program": "Our DFT code, after the semilocal runs in VASP 6.6.1, with our own scripts for the search, the relaxations and the size correction", "known_error": "As it's run here, 20 levels of single donors were 0.15 eV from measured ones on average, or 50% of their mean depth, and mostly too deep. The tests of the method as it's run here weren't blind: the calculation, and our rules for which values count, were refined after results on those cases had been seen, though nothing was fitted to them. With an earlier build of VASP, no larger supercell and the atoms held, a blind test missed our pass mark on 17 donors, whose depths were 0.19 eV from measured ones on average (79% of the mean depth)."}, "values": {"host_band_gap_eV": 11.66, "stable_charges": [1, 0, -1, -3, -5], "further_charges_may_be_stable": true, "transition_levels": [{"charges": "+1/0", "above_valence_band_eV": 7.95, "below_conduction_band_eV": 3.71}, {"charges": "0/-1", "above_valence_band_eV": 8.18, "below_conduction_band_eV": 3.48}, {"charges": "-1/-3", "above_valence_band_eV": 10.42, "below_conduction_band_eV": 1.24}, {"charges": "-3/-5", "above_valence_band_eV": 11.45, "below_conduction_band_eV": 0.21}], "capture_of_a_carrier": {"charge_before": 0, "captures": "hole", "zero_phonon_line_eV": 7.95, "relaxation_energy_eV": 1.36, "mean_phonon_energy_meV": 100, "huang_rhys_factor": 13.5, "classical_barrier_to_nonradiative_capture_eV": 8.01, "emission_peak_if_radiative_eV": 6.6, "emission_width_at_300_K_eV": 0.89}}}}, "agreement": "The functionals r²SCAN, HSE06 and DD-RSH-CAM agree that this defect can turn positive (a donor level) or negative (an acceptor level), but not on its charges: in r²SCAN and HSE06 it is stable at a charge of +1, 0, −1 and −3; in DD-RSH-CAM at +1, 0, −1, −3 and −5. A level counts here however deep it is, and needn't dope the crystal. Further charges may be stable in r²SCAN and DD-RSH-CAM. Of the levels that can be compared, (−1/−3) differs most: r²SCAN, HSE06 and DD-RSH-CAM put it 96%, 94% and 89% of the way up their gaps, and differ by 7% of the gap. These results aren't independent: the hybrids start from r²SCAN's structures and spins, or from each other's, and try no other charge, and r²SCAN takes HSE06's band edges.", "formation_energy_from_the_elements_in_mid_gap": {"about": "The guest comes from its element at 0 K, and any atom that it replaces returns to its own, so no compound limits their chemical potentials. The Fermi level is in the middle of HSE06's gap, and each method has its own lowest charge there. The elements have r²SCAN's structures and magnetic orders in each method, but for weak moments and moves worth under 0.05 eV, and any change that r²SCAN found in a larger supercell is added in each. Unless it's noted otherwise, the r²SCAN and rev-vdW-DF2 values are VASP's, shifted by our DFT code's difference from it on single points in r²SCAN. The HSE06 value comes from the same code and supercells as its levels, with no dispersion forces. The rev-vdW-DF2 value comes from single points in VASP on r²SCAN's structures and spins, at each charge within 0.5 eV of the lowest in r²SCAN. HSE06's and rev-vdW-DF2's formation energies haven't been checked against measurements.", "r²SCAN": {"program": "VASP, shifted towards our DFT code", "charge": 1, "energy_eV": 7.18}, "HSE06": {"program": "our DFT code", "charge": 1, "energy_eV": 7.32, "by_charge_with_fermi_level_at_valence_band_top_eV": {"+1": 2.54, "0": 8.92, "−1": 15.59, "−3": 33.5}}, "rev-vdW-DF2": {"program": "VASP, shifted towards our DFT code", "charge": 1, "energy_eV": 7.53}, "agreement": {"on_the_sign": "they agree", "spread_eV": 0.35, "spread_as_percent_of_the_mean_size": 5}}, "explaining_quantities": {"about": "These are for the first supercell, and the charges that came out stable, except those whose energy is only an estimate. Each functional relaxes from the last one's structure, and stops once it's predicted to gain under 8 meV more (16 in r²SCAN, after its first step), so distances may be a few hundredths of an Å off its own minimum, or still the last one's. One k-point can split bonds that should be equal, by as much as 6% for a soft centre in a narrow gap, and so a splitting of that size doesn't show a real distortion. A guest's move off its site may be false too. Orbitals are Kohn–Sham ones at the supercell's one k-point, which misses the band edges, and count from that functional's own valence-band top with no correction for the cell's charge, so they aren't transition levels. The nearest atoms needn't all be bonded.", "host_band_edges_on_r²SCAN's_structure_with_the_mean_potentials_aligned": {"r²SCAN": {"valence_band_top_eV": 0.0, "conduction_band_bottom_eV": 8.57}, "HSE06": {"valence_band_top_eV": -0.89, "conduction_band_bottom_eV": 8.67}}, "host_static_permittivity_in_r²SCAN_principal_values": [6.7, 6.7, 7.5], "r²SCAN": {"moments_and_shares": "within VASP's atomic spheres", "nearest_atoms_of_the_replaced_atom_Å": {"O": [1.64, 1.64, 1.64, 1.65]}, "by_charge": {"+1": {"nearest_atoms_Å": {"O": [1.97, 1.97, 1.97, 1.99]}, "guest_off_its_site_Å": 0.05, "largest_move_of_a_host_atom_Å": 0.35, "the_cell's_moment_μB": 0, "highest_filled_orbital": {"eV": -0.23, "percent_on_the_guest": 0}, "lowest_empty_orbital": {"eV": 6.24, "percent_on_the_guest": 39}}, "0": {"nearest_atoms_Å": {"O": [2.06, 2.06, 2.06, 2.09]}, "guest_off_its_site_Å": 0.03, "largest_move_of_a_host_atom_Å": 0.47, "the_cell's_moment_μB": 1, "moment_on_the_guest_μB": 0.3, "highest_filled_orbital": {"eV": 5.44, "percent_on_the_guest": 42}, "lowest_empty_orbital": {"eV": 6.35, "percent_on_the_guest": 41}}, "-1": {"nearest_atoms_Å": {"O": [2.15, 2.15, 2.15, 2.29]}, "guest_off_its_site_Å": 0.12, "largest_move_of_a_host_atom_Å": 0.76, "the_cell's_moment_μB": 0, "highest_filled_orbital": {"eV": 5.11, "percent_on_the_guest": 44}, "lowest_empty_orbital": {"eV": 8.5, "percent_on_the_guest": 40}}, "-3": {"nearest_atoms_Å": {"O": [2.19, 2.23, 2.24, 2.41], "Be": [2.36, 2.36, 2.41, 2.57, 2.64, 2.68, 2.72]}, "guest_off_its_site_Å": 0.24, "largest_move_of_a_host_atom_Å": 0.81, "the_cell's_moment_μB": 0, "highest_filled_orbital": {"eV": 6.27, "percent_on_the_guest": 33}, "lowest_empty_orbital": {"eV": 8.33, "percent_on_the_guest": 40}}}}, "HSE06": {"moments_and_shares": "Hirshfeld's and Voronoi's, in our DFT code", "nearest_atoms_of_the_replaced_atom_Å": {"O": [1.64, 1.64, 1.64, 1.65]}, "by_charge": {"+1": {"nearest_atoms_Å": {"O": [1.96, 1.96, 1.97, 1.98]}, "guest_off_its_site_Å": 0.04, "largest_move_of_a_host_atom_Å": 0.34, "the_cell's_moment_μB": 0, "highest_filled_orbital": {"eV": -0.25, "percent_on_the_guest": 0}, "lowest_empty_orbital": {"eV": 7.47, "percent_on_the_guest": 32}}, "0": {"nearest_atoms_Å": {"O": [2.04, 2.05, 2.05, 2.09]}, "guest_off_its_site_Å": 0.03, "largest_move_of_a_host_atom_Å": 0.46, "the_cell's_moment_μB": 1, "moment_on_the_guest_μB": 0.35, "highest_filled_orbital": {"eV": 5.91, "percent_on_the_guest": 35}, "lowest_empty_orbital": {"eV": 7.57, "percent_on_the_guest": 33}}, "-1": {"nearest_atoms_Å": {"O": [2.14, 2.14, 2.15, 2.32]}, "guest_off_its_site_Å": 0.11, "largest_move_of_a_host_atom_Å": 0.78, "the_cell's_moment_μB": 0, "highest_filled_orbital": {"eV": 5.42, "percent_on_the_guest": 37}, "lowest_empty_orbital": {"eV": 9.44, "percent_on_the_guest": 23}}, "-3": {"nearest_atoms_Å": {"O": [2.19, 2.23, 2.25, 2.4], "Be": [2.36, 2.36, 2.41, 2.59, 2.65, 2.69, 2.73]}, "guest_off_its_site_Å": 0.23, "largest_move_of_a_host_atom_Å": 0.82, "the_cell's_moment_μB": 0, "highest_filled_orbital": {"eV": 6.63, "percent_on_the_guest": 20}, "lowest_empty_orbital": {"eV": 9.3, "percent_on_the_guest": 23}}}}, "DD-RSH-CAM": {"moments_and_shares": "Hirshfeld's and Voronoi's, in our DFT code", "nearest_atoms_of_the_replaced_atom_Å": {"O": [1.64, 1.64, 1.64, 1.65]}, "by_charge": {"+1": {"nearest_atoms_Å": {"O": [1.96, 1.96, 1.96, 1.97]}, "guest_off_its_site_Å": 0.04, "largest_move_of_a_host_atom_Å": 0.34, "the_cell's_moment_μB": 0, "highest_filled_orbital": {"eV": -0.28, "percent_on_the_guest": 0}, "lowest_empty_orbital": {"eV": 9.83, "percent_on_the_guest": 31}}, "0": {"nearest_atoms_Å": {"O": [2.05, 2.05, 2.05, 2.09]}, "guest_off_its_site_Å": 0.03, "largest_move_of_a_host_atom_Å": 0.46, "the_cell's_moment_μB": 1, "moment_on_the_guest_μB": 0.35, "highest_filled_orbital": {"eV": 6.6, "percent_on_the_guest": 37}, "lowest_empty_orbital": {"eV": 9.87, "percent_on_the_guest": 33}}, "-1": {"nearest_atoms_Å": {"O": [2.12, 2.12, 2.13, 2.36]}, "guest_off_its_site_Å": 0.1, "largest_move_of_a_host_atom_Å": 0.8, "the_cell's_moment_μB": 0, "highest_filled_orbital": {"eV": 6.12, "percent_on_the_guest": 39}, "lowest_empty_orbital": {"eV": 11.66, "percent_on_the_guest": 23}}, "-3": {"nearest_atoms_Å": {"O": [2.19, 2.21, 2.26, 2.39], "Be": [2.34, 2.36, 2.39, 2.66, 2.68, 2.69]}, "guest_off_its_site_Å": 0.21, "largest_move_of_a_host_atom_Å": 0.82, "the_cell's_moment_μB": 0, "highest_filled_orbital": {"eV": 7.3, "percent_on_the_guest": 21}, "lowest_empty_orbital": {"eV": 11.49, "percent_on_the_guest": 23}}, "-5": {"nearest_atoms_Å": {"O": [2.17, 2.44, 2.45, 2.45], "Be": [2.3, 2.32, 2.32, 2.43, 2.43, 2.44, 2.55, 2.56]}, "guest_off_its_site_Å": 0.29, "largest_move_of_a_host_atom_Å": 0.82, "the_cell's_moment_μB": 0, "highest_filled_orbital": {"eV": 6.94, "percent_on_the_guest": 19}, "lowest_empty_orbital": {"eV": 11.98, "percent_on_the_guest": 16}}}}}, "structure": {"host": {"relaxed_in": "r²SCAN", "relaxed_by": "our DFT code", "cell": {"a": 2.691, "c": 4.371}, "sites": [["Be", "2b", "1/3", "2/3", 0], ["O", "2b", "1/3", "2/3", 0.3777]], "starting_structure": "a measured one from the Crystallography Open Database"}, "defect_in_r²SCAN": {"supercell_vectors_Å": [[6.727, 6.991, 0.0], [-2.691, 9.321, 0.0], [4.036, 2.33, 8.741]], "the_16_nearest_atoms_from_the_guest_by_charge_Å": {"+1": [["O", 0.0, 1.88, -0.59], ["O", -1.63, -0.94, -0.58], ["O", 1.63, -0.95, -0.59], ["O", 0.0, 0.0, 1.99], ["O", 0.0, 0.0, -2.58], ["Be", -1.43, -0.83, -2.21], ["Be", 0.0, 1.65, -2.22], ["Be", 1.43, -0.83, -2.22], ["Be", 1.39, 2.43, 0.05], ["Be", 1.41, -2.43, 0.05], ["Be", -2.8, -0.01, 0.05], ["Be", 2.81, -0.03, 0.05], ["Be", -1.39, 2.44, 0.05], ["Be", -1.43, -2.42, 0.05], ["Be", -0.01, 1.61, 2.33], ["Be", 1.39, -0.81, 2.33]], "0": [["O", -0.02, 1.93, -0.71], ["O", -1.69, -0.96, -0.7], ["O", 1.67, -0.97, -0.72], ["O", -0.02, 0.0, 2.09], ["O", -0.01, 0.0, -2.7], ["Be", 1.36, 2.41, -0.03], ["Be", 1.39, -2.4, -0.04], ["Be", 2.77, -0.03, -0.03], ["Be", 1.37, -0.8, 2.28], ["Be", -0.02, 1.6, 2.28], ["Be", -1.4, -0.79, 2.28], ["Be", -1.44, -2.4, -0.03], ["Be", -2.79, -0.01, -0.04], ["Be", -1.38, 2.43, -0.03], ["Be", -1.43, -0.82, -2.27], ["Be", -0.02, 1.65, -2.28]], "-1": [["O", -0.03, 1.97, -0.85], ["O", -1.72, -0.98, -0.83], ["O", 1.7, -0.99, -0.87], ["O", -0.03, 0.01, 2.29], ["Be", 1.36, -0.8, 2.19], ["Be", -0.03, 1.61, 2.19], ["Be", -1.41, -0.79, 2.19], ["Be", 2.74, -0.03, -0.14], ["Be", 1.37, -2.37, -0.14], ["Be", 1.33, 2.4, -0.14], ["Be", -1.44, -2.37, -0.14], ["Be", -1.37, 2.42, -0.14], ["Be", -2.78, -0.02, -0.14], ["O", -0.02, 0.0, -2.8], ["Be", -1.44, -0.81, -2.37], ["Be", -0.02, 1.65, -2.37]], "-3": [["O", 0.08, 1.95, -0.99], ["O", -0.07, -0.02, 2.23], ["O", -1.65, -1.15, -0.98], ["Be", -2.36, 0.07, -0.15], ["Be", -1.31, 1.96, -0.16], ["Be", 1.33, -0.81, 1.84], ["O", 1.78, -1.17, -1.12], ["Be", 2.56, -0.12, -0.21], ["Be", -0.03, 1.57, 2.13], ["Be", -1.43, -0.83, 2.11], ["Be", 1.39, 2.33, -0.26], ["Be", 1.4, -2.43, -0.27], ["Be", -1.4, -2.48, -0.27], ["Be", 0.02, 1.56, -2.47], ["O", 0.01, -0.08, -2.93], ["Be", -1.39, -0.91, -2.47]]}}}, "notes": {"on all the methods": ["Charges from +1 to −5 were calculated, in a supercell of 104 atoms whose images lie 9.7 Å apart. There, at one mean-value k-point, away from Γ, VASP relaxed 58 defect structures with PBEsol, and then, with r²SCAN, the best at each charge that the defect held. A relaxation stops, often at its first step in the second functional, once it is predicted to gain under 4 meV more in the first or 8 meV in the second (16 after its first step), and that gain is counted. One that runs out of steps may have up to 50 meV left. The size correction (after Kumagai and Oba) uses a static permittivity of 6.7 to 7.5 by axis. Of the structures in PBEsol, 28 began from random distortions, at charges of +1, 0, −1, −2 and −3. Where PBEsol left other forms near the best there, the lowest few were relaxed in r²SCAN too. Last, two in PBEsol began from the best structure of a nearby charge. That stage found no clearly lower state that is counted.", "Only the nearest neighbours are listed, so longer bonds may be left out.", "Every value leaves out spin–orbit coupling, which in r²SCAN hardly changes the host's gap.", "The host was relaxed with its symmetry kept. On a coarser k-mesh that both codes took, VASP's gap with the supercell's PAW files differs from our DFT code's in HSE06 by +0.000 eV (+0.0%), and in DD-RSH-CAM by −0.006 eV (−0.1%).", "DD-RSH-CAM's share of exact exchange comes from the electronic permittivity in r²SCAN, and wasn't made self-consistent. Fitted to the screening in the random-phase approximation on r²SCAN's bands, its inverse range is 1.55 Å⁻¹.", "The search can still miss a lower structure. In 91 settled defects of a random sample, twelve further random starting structures at each charge that they held lowered the least energy at some Fermi level by over 0.1 eV in 11, in r²SCAN's first supercell. The median of those falls was 0.4 eV (17% of the gap), and the largest 1.9 eV. Counting unstable charges too, 27 of 424 states fell by over 0.1 eV. This record's values include no such further random structures.", "To scale any error here, 0.1 eV is 1% of this crystal's gap in HSE06. The tests and other runs of ours that the methods' notes cite mostly used earlier builds of the programs."], "on r²SCAN": ["Aligned by the mean electrostatic potential, HSE06's valence-band top lies 0.89 eV below r²SCAN's, and its conduction-band bottom 0.10 eV above r²SCAN's, whose gap is 8.57 eV with the supercell's settings. Unless it is said below, a deep level stays put while those edges move, so its depth changes by that edge's shift.", "With r²SCAN, VASP also relaxed the states that are stable or nearly so in a larger supercell, of 224 atoms whose images lie 12.5 Å apart, and corrected them likewise. That changed their energies by −0.11 eV at +1, −0.15 eV at 0, −0.22 eV at −1, −0.36 eV at −2 and −0.69 eV at −3. The results include those changes, while the structures and the relaxation that follows a capture are the first cell's. Any other charge takes the change of the nearest one that was repeated. Counting from the valence-band top, the first cell alone gave (+1/0) at 6.49 eV; (0/−1) at 6.87 eV; (−1/−2) at 9.35 eV; (−2/−3) at 9.39 eV. A still larger cell might move (−1/−3) and the formation energy by up to as much again, either way.", "The level (−1/−3) takes more than one electron at once, but there the charge −2 lies 0.08 eV higher, so near that a negative U isn't shown.", "At a charge of +1, it has 4 O at 1.98 Å, where Be had 4 O at 1.64 Å. At a charge of 0, with one unpaired electron and 54% of the atoms' spin on one In and one O, it has 4 O at 2.06 to 2.09 Å, where Be had 4 O at 1.64 Å. At a charge of −1, it has 4 O at 2.15 to 2.29 Å, where Be had 4 O at 1.64 Å, and one O atom has moved 0.8 Å away from the defect's site. At a charge of −3, it has 4 O at 2.19 to 2.41 Å and 5 Be at 2.36 to 2.64 Å, where Be had 4 O at 1.64 Å and 2 Be at 2.69 Å, and 2 O atoms have moved 0.7 to 0.8 Å away from the defect's site.", "At a charge of 0 the defect can capture a hole from the valence-band top, which frees 6.45 eV. The atoms then move, by 1.3 amu^½ Å in mass-weighted distance, and give 1.27 eV to phonons, so the emission peaks at 5.18 eV. Of that relaxation, 0.43 eV is the correction for the cell's size, mostly for the ions' polarisation beyond it. The motion and its forces are only those within the cell. By the forces that set off that motion, the phonons' mean energy is 98 meV, and so the Huang–Rhys factor is 13. That makes the band 0.83 eV wide at half its height in the cold, and 0.85 eV at 300 K. The two states' parabolas cross 5.3 eV up, which is the classical barrier to capture without light. Any error in HSE06's gap passes into these energies. Stiff modes rule the phonons' mean energy, so the Huang–Rhys factor is a lower bound. The hole is taken from its band's edge, though by this method it first traps itself in this crystal, by 0.62 eV, which would lower the zero-phonon line by as much. In our tests of an earlier version of this method in GaN, emission peaks were 0.15 to 0.9 eV too low, or 4 to 26% of its gap.", "With the Fermi level at the valence-band top, the formation energy is 51.39 eV at a charge of −5. By these runs that charge is never stable, and in a larger cell the defect may not keep it.", "O₂ is taken as no richer than at 1000 K and 1 bar, and all else is at 0 K. With the Fermi level less than 0.46 eV above the valence-band top its energy is below zero, so it would form until it had pushed the Fermi level back.", "The supercell's shape and volume were held, and the strain around this In reaches its images, so the formation energies may be too high or too low.", "The size correction reaches 3.5 eV in the first supercell, so the energy at a charge of −3 and −4 is less sure. HSE06 often makes so wide a gap too narrow, by a few tenths of an eV or, in the widest, by over 2 eV, so levels may lie further from one edge or both than is given, and one just inside the true gap may be missed. The edges' error also passes into the formation energies of charged states, and of those with a shallow or localised carrier.", "The chemical potentials rest on energies at 0 K in r²SCAN, by our DFT code, of the elements, the host and any competing phases, each relaxed within its symmetry and searched for lower magnetic states in small cells. Those phases were picked from lists of known and predicted crystals by earlier calculations and learned potentials' estimates, so one may have been missed. Unmeasured cells that seem to be only the host with a little of the guest weren't counted.", "The formation energy depends only on the difference between the two chemical potentials, and other pairs may give the same.", "The potentials depend on a compound of which our lists have no measured structure. If it isn't really so stable, the defect would usually cost less."], "on HSE06": ["Our DFT code then relaxed the perfect cell and seven of the defect's structures in HSE06, on the same lattice. The perfect cell's atoms hardly moved. The valence-band top and the gap of 9.56 eV are HSE06's by our DFT code for the crystal's own cell, whose atoms were relaxed likewise, but on a k-mesh and with its symmetry kept. That hardly changed the gap.", "At each structure's end our DFT code searched for a lower electronic state, with the net spin free. The atoms were held in that search, so it can miss a state that is lower only once they have moved. For the states that count it found none more than 0.03 eV lower.", "With r²SCAN, VASP also relaxed the states that are stable or nearly so in a larger supercell, of 224 atoms whose images lie 12.5 Å apart, and corrected them likewise. That changed their energies by −0.11 eV at +1, −0.15 eV at 0, −0.22 eV at −1, −0.36 eV at −2 and −0.69 eV at −3. HSE06 wasn't run in that cell, and its energies at those charges are given the same changes. A still larger cell might move a level by up to as much again, either way. Any other charge takes the change of the nearest one that was repeated.", "As the Fermi level rises through the gap, the defect's charge goes from +1 to 0, then −1, then −3. (+1/0) lies 6.38 eV above the valence-band top and 3.19 eV below the conduction-band bottom. (0/−1) lies 6.66 eV above the valence-band top and 2.90 eV below the conduction-band bottom. (−1/−3) lies 8.96 eV above the valence-band top and 0.61 eV below the conduction-band bottom. It takes more than one electron at once (negative U), and there the charge −2 lies 0.13 eV higher.", "Counting from the valence-band top, the study from r²SCAN's energies, in the same gap, has (+1/0) at 6.45 eV; (0/−1) at 6.80 eV; (−1/−3) at 9.14 eV.", "At a charge of +1, it has 4 O at 1.97 Å, where Be had 4 O at 1.64 Å. At a charge of 0, with one unpaired electron and 36% of the atoms' spin on one In, it has 4 O at 2.04 to 2.09 Å, where Be had 4 O at 1.64 Å. At a charge of −1, it has 4 O at 2.14 to 2.32 Å, where Be had 4 O at 1.64 Å, and one O atom has moved 0.8 Å away from the defect's site. At a charge of −3, it has 4 O at 2.19 to 2.40 Å and 5 Be at 2.36 to 2.65 Å, where Be had 4 O at 1.64 Å and 2 Be at 2.69 Å, and 2 O atoms have moved 0.7 to 0.8 Å away from the defect's site.", "At a charge of −5 it can rearrange, but the best such structure that was found misses being stable by 0.79 eV where it comes nearest: it has 4 O at 2.18 to 2.46 Å and 9 Be at 2.31 to 2.55 Å, where Be had 4 O at 1.64 Å and 3 Be at 2.68 Å, and lies 0.3 Å off the site, and 4 O atoms have moved 0.7 to 0.8 Å away from the defect's site.", "The defect's own relaxation in HSE06 gained 0.01 eV at +1, 0.00 eV at 0, 0.01 eV at −1, 0.02 eV at −2, 0.01 eV at −3, 0.02 eV at −4 and 0.02 eV at −5.", "At a charge of 0 the defect can capture a hole from the valence-band top, which frees 6.38 eV. The atoms then move, by 1.2 amu^½ Å in mass-weighted distance, and give 1.24 eV to phonons, so the emission peaks at 5.14 eV. Of that relaxation, 0.43 eV is the correction for the cell's size, mostly for the ions' polarisation beyond it. The motion and its forces are only those within the cell. By the forces that set off that motion, the phonons' mean energy is 100 meV, and so the Huang–Rhys factor is 12. That makes the band 0.83 eV wide at half its height in the cold, and 0.85 eV at 300 K. The two states' parabolas cross 5.3 eV up, which is the classical barrier to capture without light. Any error in HSE06's gap passes into these energies. Stiff modes rule the phonons' mean energy, so the Huang–Rhys factor is a lower bound. This hybrid's light, as it's calculated here, wasn't checked against measurement.", "HSE06 often makes so wide a gap too narrow, by a few tenths of an eV or, in the widest, by over 2 eV, so levels may lie further from one edge or both than is given, and one just inside the true gap may be missed."], "on DD-RSH-CAM": ["Our DFT code then relaxed the perfect cell and seven of the defect's structures in DD-RSH-CAM, on the same lattice. The perfect cell's atoms hardly moved. The valence-band top and the gap of 11.66 eV are DD-RSH-CAM's by our DFT code for the crystal's own cell, whose atoms were relaxed likewise, but on a k-mesh and with its symmetry kept. That narrowed the gap by 0.01 eV. DD-RSH-CAM's share of exact exchange falls from 100% at short range to 34% at long range, which is the inverse of the crystal's electronic permittivity, and is half way between at 0.3 Å.", "At each structure's end our DFT code searched for a lower electronic state, with the net spin free. The atoms were held in that search, so it can miss a state that is lower only once they have moved. For the states that count it found none more than 0.03 eV lower.", "With r²SCAN, VASP also relaxed the states that are stable or nearly so in a larger supercell, of 224 atoms whose images lie 12.5 Å apart, and corrected them likewise. That changed their energies by −0.11 eV at +1, −0.15 eV at 0, −0.22 eV at −1, −0.36 eV at −2 and −0.69 eV at −3. DD-RSH-CAM wasn't run in that cell, and its energies at those charges are given the same changes. A still larger cell might move a level by up to as much again, either way. Any other charge takes the change of the nearest one that was repeated.", "As the Fermi level rises through the gap, the defect's charge goes from +1 to 0, then −1, then −3, then −5. (+1/0) lies 7.95 eV above the valence-band top and 3.71 eV below the conduction-band bottom. (0/−1) lies 8.18 eV above the valence-band top and 3.48 eV below the conduction-band bottom. (−1/−3) lies 10.42 eV above the valence-band top and 1.24 eV below the conduction-band bottom. It takes more than one electron at once (negative U), and there the charge −2 lies 0.15 eV higher. (−3/−5) lies 11.45 eV above the valence-band top and 0.21 eV below the conduction-band bottom. It takes more than one electron at once, but there the charge −4 lies 0.08 eV higher, so near that a negative U isn't shown.", "Counting from the valence-band top, the study from r²SCAN's energies, in HSE06's gap of 9.6 eV, has (+1/0) at 6.45 eV; (0/−1) at 6.80 eV; (−1/−3) at 9.14 eV. That puts (+1/0) 3.11 eV, (0/−1) 2.77 eV and (−1/−3) 0.42 eV below HSE06's conduction-band bottom.", "At a charge of +1, it has 4 O at 1.96 Å, where Be had 4 O at 1.64 Å. At a charge of 0, with one unpaired electron and 36% of the atoms' spin on one In, it has 4 O at 2.05 to 2.09 Å, where Be had 4 O at 1.64 Å. At a charge of −1, it has 4 O at 2.12 to 2.36 Å, where Be had 4 O at 1.64 Å, and one O atom has moved 0.8 Å away from the defect's site. At a charge of −3, it has 4 O at 2.19 to 2.39 Å and 4 Be at 2.34 to 2.66 Å, where Be had 4 O at 1.64 Å and 1 Be at 2.69 Å, and 2 O atoms have moved 0.7 to 0.8 Å away from the defect's site. At a charge of −5, it has 4 O at 2.17 to 2.45 Å and 9 Be at 2.30 to 2.57 Å, where Be had 4 O at 1.64 Å and 3 Be at 2.68 Å, and lies 0.3 Å off the site, and 4 O atoms have moved 0.7 to 0.8 Å away from the defect's site.", "The defect's own relaxation in DD-RSH-CAM gained 0.02 eV at +1, 0.01 eV at 0, 0.04 eV at −1, 0.04 eV at −2, 0.05 eV at −3, 0.05 eV at −4 and 0.06 eV at −5.", "At a charge of 0 the defect can capture a hole from the valence-band top, which frees 7.95 eV. The atoms then move, by 1.3 amu^½ Å in mass-weighted distance, and give 1.36 eV to phonons, so the emission peaks at 6.60 eV. Of that relaxation, 0.45 eV is the correction for the cell's size, mostly for the ions' polarisation beyond it. The motion and its forces are only those within the cell. By the forces that set off that motion, the phonons' mean energy is 100 meV, and so the Huang–Rhys factor is 14. That makes the band 0.87 eV wide at half its height in the cold, and 0.89 eV at 300 K. The two states' parabolas cross 8.0 eV up, which is the classical barrier to capture without light. Any error in DD-RSH-CAM's gap passes into these energies. Stiff modes rule the phonons' mean energy, so the Huang–Rhys factor is a lower bound. This hybrid's light, as it's calculated here, wasn't checked against measurement.", "That near the conduction-band bottom, and at so high a charge, (−3/−5) may not lie in the gap at all, given the error of the correction for the cell's size. At a charge of −5 the correction for the cell's size is 7.4 eV. It takes the charge as a point, and hasn't been tested here at so high a charge, so what rests on that state is less sure than usual.", "The charge 0 is stable by only 0.11 eV, which is within this method's error, so it may not be stable at all. In our tests on oxides of Zn, Cd or main-group metals, DD-RSH-CAM's gap was usually wider than the measured one, in nine of them by 0.7 eV on average. So this gap may be too wide, and levels may lie nearer one edge or both than is given."]}, "run_times": ["HSE06 single point, with a search for lower states, in our DFT code, 2 runs (104 atoms): 123 to 138 s each on 8 vCPUs (AMD EPYC, Intel Xeon).", "HSE06 relaxation, with a search for lower states, in our DFT code, 8 runs (104 atoms): 61 to 1,673 s each on 8 vCPUs (AMD EPYC, Intel Xeon).", "HSE06 band edges of the host in our DFT code, 2 runs (4 atoms): 5 to 6 s each on 16 vCPUs (AMD EPYC).", "HSE06 relaxation of the host's own cell in our DFT code (4 atoms): 7 s on 8 vCPUs (AMD EPYC).", "DD-RSH-CAM single point, with a search for lower states, in our DFT code, 2 runs (104 atoms): 230 to 307 s each on 8 vCPUs (AMD EPYC, Intel Xeon).", "DD-RSH-CAM relaxation, with a search for lower states, in our DFT code, 8 runs (104 atoms): 119 to 2,745 s each on 8 vCPUs (AMD EPYC, Intel Xeon).", "DD-RSH-CAM band edges of the host in our DFT code (4 atoms): 6 s on 16 vCPUs (AMD EPYC).", "DD-RSH-CAM relaxation of the host's own cell in our DFT code (4 atoms): 14 s on 8 vCPUs (AMD EPYC).", "DD-RSH-CAM band edges of the host in our DFT code (4 atoms): 28 s on 8 vCPUs (Intel Xeon).", "HSE06 single point of a reference in our DFT code, 2 runs (1 to 2 atoms): 10 to 26 s each on 8 vCPUs (AMD EPYC).", "r²SCAN single point, with a search for lower states, in our DFT code, 5 runs (104 atoms): 54 to 129 s each on 8 vCPUs (Intel Xeon).", "r²SCAN single point of a reference in our DFT code, 2 runs (1 to 2 atoms): 3 to 4 s each on 8 vCPUs (AMD EPYC).", "G₀W₀ of the host in our DFT code (4 atoms): 12 s on 16 vCPUs (Intel Xeon).", "G₀W₀ of a doped supercell in our DFT code, 3 runs (104 atoms): 37 to 110 s each on 16 vCPUs (Intel Xeon)."]}